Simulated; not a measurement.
{"formula": "K5NaO3", "space_group": "C2/m", "property": "orbital make-up of the electronic states", "method": {"name": "r²SCAN, with Löwdin's projections of the states", "program": "our DFT code", "known_error": "In our tests on 61 crystals, our DFT code and VASP agreed within 0.05 eV on a centre and 1 point on a share nine times in ten, but another choice of orbitals often changes a share by 10 to 60% of itself, and typically moves a centre by 0.1 eV, or by 0.3 for an early metal's d and 0.7 for a metal's p."}, "notes": ["Our DFT code projects the states on free atoms' orbitals, made orthogonal by Löwdin's method, and our own script averages over energy, so counts and shares are approximate.", "A shell's centre is the mean energy of the middle 80% of its filled states, over all its element's atoms, and its marks are the means around their 10% and 90% points. Its count includes its share of the bonds, so a formally empty shell has one too.", "What a shell has below the lowest energy that is counted, as in the 2s bands of N, O and F, is left out, so its count can be short.", "Energies are from the valence-band top, and states are counted down to −12 eV, or −17 for K 3p. A shell may have gaps between its marks, so its centre is a mean and needn't be a level. Weight in a distant band can pull a mark far out, and the centre too.", "The shares of the highest filled and the lowest empty state are means over any states that are degenerate with them. Those within 0.3 eV can differ, since a flatter band nearby can outweigh that state."], "caution": "Some of these results are doubtful; see the notes after them.", "structure": {"cell": {"a": 11.659, "b": 8.61, "c": 8.834, "beta": 107.68}, "sites": [["K", "4g", 0, 0.3026, 0], ["K", "4i", 0.2283, 0, 0.0558], ["K", "4i", 0.46, 0, 0.6458], ["K", "8j", 0.1892, 0.1792, 0.6347], ["Na", "4i", 0.0822, 0, 0.2889], ["O", "2a", 0, 0, 0], ["O", "2c", 0, 0, 0.5], ["O", "4i", 0.296, 0, 0.3756], ["O", "4i", 0.3399, 0, 0.8435]], "relaxed_in": "r²SCAN", "starting_structure": "a calculated one from the Alexandria database"}, "values": {"filled_shells": {"K 3p": {"electrons_per_atom": 6.0, "centre_eV": -13.41, "lower_mark_eV": -14.0, "upper_mark_eV": -12.9}, "O 2p": {"electrons_per_atom": 5.4, "centre_eV": -0.41, "lower_mark_eV": -0.8, "upper_mark_eV": -0.1}}, "shares_within_0.3_eV_of_the_valence_band_top_percent": {"O 2p": 93, "the rest": 7}, "shares_within_0.3_eV_of_the_conduction_band_bottom_percent": {"O 2p": 6, "the rest": 94}, "shares_of_the_highest_filled_state_percent": {"O 2p": 94, "the rest": 6}, "shares_of_the_lowest_empty_state_percent": {"the rest": 100}}, "ground_state": {"method": "r²SCAN", "program": "our DFT code", "energy_above_hull_meV_per_atom": 88, "magnetic_order": "none"}, "notes_on_the_results": {"notes": ["The highest energy at which K 3p holds most of the states is −12.69 eV, and the next band begins 11.50 eV above that.", "The rest of the states lies in shells that aren't named, such as most elements' outer s, or in no orbital, as between the atoms. At the conduction-band bottom it is so large that the named shells are a poor description. Most metals' empty p shells aren't projected on, so their neighbours' counts and shares take in part of that weight.", "The remaining notes are on the crystal's structure and ground state.", "At its size, the gap in r²SCAN is typically 20 to 40% too narrow, by our tests, and can be under half the real one."]}, "run_times": {"this_property": ["Our DFT code, r²SCAN single point with density of states (18 atoms, 48 k-points, 448-point k-mesh for the density of states): 52 s on 16 vCPUs (Intel Xeon)."]}}